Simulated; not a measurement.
{"formula": "ZnSiN2", "space_group": "I-42d", "property": "band gap under pressure", "method": {"name": "r²SCAN, from cells of slightly less and more volume with the shape and atoms relaxed, at 0 K", "program": "dft", "known_error": "In our tests of r²SCAN on nine mostly stiff crystals without moments, the gap's dE/d ln V was on average 1.0 eV from the measured one and its dE/dP 7 meV per GPa, though a soft crystal's error per GPa can be many times that."}, "notes": ["The remaining notes are on the crystal's structure and ground state.", "The gap in r²SCAN is typically 20 to 30% too narrow, by our tests."], "caution": "Some of these results are doubtful; see the notes after them.", "structure": {"cell": {"a": 4.441, "c": 8.299}, "sites": [["Zn", "4a", 0, 0, 0], ["Si", "4b", 0, 0, 0.5], ["N", "8d", 0.3062, 0.25, 0.125]], "relaxed_in": "r²SCAN", "starting_structure": "a calculated one from the Alexandria database"}, "values": {"gap_slope_with_pressure_meV_per_GPa": null, "gap_slope_with_log_volume_eV": null, "least_direct_gap_slope_with_log_volume_eV": null, "hydrostatic_bulk_modulus_GPa": 217}, "ground_state": {"method": "r²SCAN", "program": "dft", "energy_above_hull_meV_per_atom": 7, "band_gap_eV": 3.76, "magnetic_order": "none"}, "notes_on_the_results": {"notes": ["With 2% less and more volume (steps of 0.02 in ln V), and the shape and atoms relaxed, the pressure changes by +4.53 and −4.16 GPa, which is a bulk modulus of 217 GPa. Each 1% of volume changes a by 0.34% and c by 0.31%.", "The r²SCAN gap changes by +60 meV when squeezed and by −156 meV when stretched. Those make no single slope. The squeezed side alone gives a dE/d ln V of −3.02 eV and the stretched side −7.81, and neither counts as a result.", "The least direct gap changes by +46 meV when squeezed and by −141 meV when stretched. Those make no single slope. The squeezed side alone gives a dE/d ln V of −2.29 eV and the stretched side −7.07, and neither counts as a result.", "The remaining notes are on the crystal's structure and ground state.", "The crystal lies 7 meV per atom above another structure of this formula, one from the Materials Project in space group Pna2_1."]}, "run_times": {"this_property": ["r²SCAN relaxation in a fixed cell, 5 runs (8 atoms, 432 k-points): from 9 s (1 step) to 14 s (3 steps) on 4 vCPUs (AMD EPYC), summing to 59 s.", "r²SCAN single point with band energies, 3 runs (8 atoms, 5×5×5 k-mesh, bands at 51 k-points): 8 to 9 s each on 4 vCPUs (AMD EPYC), summing to 26 s.", "Together these used 5.7 vCPU-minutes."]}}